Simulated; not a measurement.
{"formula": "Cu2ZnGeS4", "space_group": "Pmn2_1", "property": "Seebeck coefficient against doping and temperature", "of": {"carriers": "holes"}, "method": {"name": "Boltzmann equation at a constant relaxation time, on r²SCAN's bands with spin–orbit coupling", "program": "The DFT code and BoltzTraP2 26.3.1", "known_error": "In our tests on 18 doped crystals with gaps under 1 eV in r²SCAN, it missed 76 measured coefficients by 24 μV/K in the median, and nine in ten by under 100."}, "notes": ["BoltzTraP2 interpolated the bands from 121 k-points that symmetry leaves distinct, and misses further points near the edges by about 1 meV.", "Each mass is that of one parabolic band with as many holes and the same conductivity or Seebeck coefficient. Those are of the holes alone, and count the undoped crystal's own among them.", "The values without an axis are for grains of all orientations side by side.", "While one sign of carrier conducts, the coefficient depends on how the relaxation time changes with energy, and not on its length. The second set of values has scattering in proportion to the density of states, which in doped crystals missed measurements by more, nearly always falling short, and sometimes had the wrong sign.", "Doping only moves the Fermi level in the static crystal's bands, which is crude at 10²¹ per cm³. Phonon drag and polarons are left out, and whether the crystal can be so doped or so heated isn't calculated.", "The remaining notes are on the crystal's structure and ground state.", "A real form can lie above another if it is made at high pressure or temperature. DFT can also misrank two forms, as r²SCAN puts rutile above anatase, and hcp Co above bcc.", "r²SCAN puts Cu's and Ag's filled d levels too high, so such a compound's gap is typically 0.6 to 1.1 eV too narrow, and can close."], "caution": "Some of these results are doubtful; see the notes after them.", "structure": {"cell": {"a": 7.414, "b": 6.482, "c": 6.17}, "sites": [["Cu", "4b", 0.2492, 0.17, 0], ["Zn", "2a", 0, 0.3437, 0.4924], ["Ge", "2a", 0, 0.6672, 0.9924], ["S", "2a", 0, 0.341, 0.8723], ["S", "2a", 0, 0.678, 0.3571], ["S", "4b", 0.2441, 0.8379, 0.8686]], "relaxed_in": "r²SCAN", "starting_structure": "a calculated one from the Materials Project"}, "values": {"net_doping_per_cm3": [1e+18, 1e+19, 1e+20, 1e+21], "seebeck_coefficient_microvolt_per_K": {"300 K": [504, 309, 139, 60], "600 K": [622, 425, 240, 113], "900 K": [481, 502, 313, 155]}, "seebeck_coefficient_with_scattering_by_density_of_states_microvolt_per_K": {"300 K": [437, 244, 81, 14], "600 K": [536, 342, 156, 33], "900 K": [-286, 374, 214, 62]}, "seebeck_coefficient_by_axis_microvolt_per_K": {"a": {"300 K": [493, 298, 128, 52], "600 K": [606, 410, 224, 101], "900 K": [516, 485, 295, 141]}, "b": {"300 K": [529, 333, 156, 67], "600 K": [642, 445, 256, 126], "900 K": [408, 521, 332, 172]}, "c": {"300 K": [531, 335, 162, 72], "600 K": [655, 458, 270, 127], "900 K": [455, 530, 340, 170]}}, "conductivity_over_relaxation_time_1e18_per_ohm_m_s": {"300 K": [0.031, 0.3, 2.6, 18], "600 K": [0.024, 0.24, 2.2, 17], "900 K": [0.024, 0.2, 1.9, 16]}, "conductivity_over_relaxation_time_by_axis_1e18_per_ohm_m_s": {"a": {"300 K": [0.066, 0.64, 5.2, 30], "600 K": [0.046, 0.45, 4.1, 28], "900 K": [0.041, 0.34, 3.3, 25]}, "b": {"300 K": [0.012, 0.12, 1.2, 8.9], "600 K": [0.011, 0.11, 1.0, 9.1], "900 K": [0.013, 0.097, 0.95, 8.7]}, "c": {"300 K": [0.016, 0.16, 1.6, 16], "600 K": [0.015, 0.15, 1.5, 15], "900 K": [0.019, 0.15, 1.5, 14]}}, "undoped_seebeck_coefficient_microvolt_per_K": {"600 K": -505, "900 K": -330}, "undoped_seebeck_coefficient_with_scattering_by_density_of_states_microvolt_per_K": {"600 K": -754, "900 K": -501}, "undoped_seebeck_coefficient_by_axis_microvolt_per_K": {"a": {"600 K": -343, "900 K": -269}, "b": {"600 K": -642, "900 K": -398}, "c": {"600 K": -613, "900 K": -369}}, "undoped_conductivity_over_relaxation_time_1e18_per_ohm_m_s": {"600 K": 0.00062, "900 K": 0.021}, "undoped_conductivity_over_relaxation_time_by_axis_1e18_per_ohm_m_s": {"a": {"600 K": 0.0008, "900 K": 0.029}, "b": {"600 K": 0.00047, "900 K": 0.015}, "c": {"600 K": 0.0006, "900 K": 0.019}}, "undoped_carriers_of_each_sign_per_cm3": {"600 K": 4800000000000000.0, "900 K": 2.2e+17}, "fermi_level_below_the_valence_band_top_eV": {"300 K": [-0.09, -0.03, 0.05, 0.22], "600 K": [-0.24, -0.12, 0.01, 0.2], "900 K": [-0.43, -0.25, -0.06, 0.16]}, "conductivity_mass_in_electron_masses": {"300 K": [0.91, 0.93, 1.1, 1.6], "600 K": [1.2, 1.2, 1.3, 1.6], "900 K": [1.4, 1.4, 1.5, 1.8]}, "seebeck_mass_in_electron_masses": {"300 K": [1.1, 1.1, 1.2, 2.1], "600 K": [1.4, 1.4, 1.4, 2.1], "900 K": [1.7, 1.7, 1.7, 2.1]}, "highest_power_factor_over_relaxation_time_1e10_W_per_m_K2_s": {"300 K": 6.6, "600 K": 22, "900 K": 38}, "doping_at_that_power_factor_per_cm3": {"300 K": 1e+21, "600 K": 1e+21, "900 K": 1e+21}, "seebeck_coefficient_at_that_power_factor_microvolt_per_K": {"300 K": 60, "600 K": 113, "900 K": 155}, "with_a_coefficient_of_at_least_100_microvolt_per_K": {"highest_power_factor_over_relaxation_time_1e10_W_per_m_K2_s": {"300 K": 5.1}, "doping_at_that_power_factor_per_cm3": {"300 K": 1e+20}, "seebeck_coefficient_at_that_power_factor_microvolt_per_K": {"300 K": 134}}, "gap_of_these_bands_eV": 0.9}, "ground_state": {"method": "r²SCAN", "program": "dft", "energy_above_hull_meV_per_atom": 6, "magnetic_order": "none"}, "notes_on_the_results": {"notes": ["The undoped crystal's own electrons and holes change the coefficient by 10 μV/K or more up to 10¹⁸ per cm³ at 900 K, and the second set's often at heavier doping and lower temperature too. Those values hang on the gap, and on giving electrons and holes the same relaxation time. r²SCAN usually makes a gap too narrow. HSE06 gives these bands a gap of 1.77 eV.", "The bands have a gap of 0.90 eV, against a gap of 0.91 eV without spin–orbit coupling.", "Within 0.3 eV of their top, the valence bands have maxima at Γ (one valley), at Γ (one valley, 0.18 eV lower) and at Γ (one valley, 0.23 eV lower).", "The undoped values hang on the gap, and the coefficient above all on the assumption that electrons and holes have the same relaxation time. At 600 K they hold only for a perfect crystal, since a real one's defects can outnumber so few carriers. At 300 K the gap is too wide for the sums to give them.", "The highest power factor is sought among the dopings of 10¹⁷ to 10²¹ per cm³ that give the coefficient the carriers' own sign, and leave the Fermi level within 0.5 eV of the gap. At 300, 600 and 900 K it is still rising at one of those limits. At 300 K its coefficient is under 100 μV/K in size, so the carriers' own conduction of heat would leave a poor thermoelectric.", "The remaining notes are on the crystal's structure and ground state.", "The crystal lies 6 meV per atom above another structure of this formula, one from our own calculations in space group I-4."]}, "run_times": {"this_property": ["r²SCAN+SOC single point with band energies, 3 runs (16 atoms, 72 k-points): from 47 s (bands at 36 k-points) to 79 s (bands at 80 k-points) on 16 vCPUs (AMD EPYC), summing to 3.0 min.", "BoltzTraP2, band interpolation and Boltzmann transport (16 atoms, 20 bands, 121 irreducible k-points): 5 s on 4 vCPUs (AMD EPYC).", "BoltzTraP2, band interpolation and search for valleys (16 atoms, 20 bands, 121 irreducible k-points): 3 s on 4 vCPUs (AMD EPYC).", "Together these used 48 vCPU-minutes."]}}